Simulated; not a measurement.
{"formula": "Cd2SnSiAs4", "space_group": "I-4", "property": "spin–orbit splittings at the band edges", "method": {"name": "r²SCAN with spin–orbit coupling", "program": "dft", "known_error": "In our tests on 11 semiconductors with no atom heavier than tellurium, r²SCAN's split-off energies were typically 5% under the measured ones (in Carrier and Wei, arXiv:cond-mat/0403409), while its gaps are usually too narrow, and its spin splittings have had only one test against measurement (Sakano et al., arXiv:1205.3005)."}, "notes": ["The bands, and so the gap, were made self-consistent with spin–orbit coupling, with no atom moved."], "caution": "The crystal's structure or ground state is in some doubt; see the notes after the results.", "values": {"r²SCAN_gap_without_the_coupling_eV": 0.6, "r²SCAN_gap_with_the_coupling_eV": 0.53, "valence_top_at": "Γ", "conduction_bottom_at": "Γ", "valence_split_off_energy_eV": 0.3, "valence_spin_splitting_meV": 2, "valence_spin_splitting_coefficient_α_eV_Å": 0.22, "conduction_spin_splitting_meV": 0, "conduction_spin_splitting_coefficient_α_eV_Å": "under 0.05"}, "structure": {"cell": {"a": 5.999, "c": 11.454}, "sites": [["Cd", "2a", 0, 0, 0], ["Cd", "2c", 0, 0.5, 0.25], ["Sn", "2b", 0, 0, 0.5], ["Si", "2d", 0, 0.5, 0.75], ["As", "8g", 0.228, 0.2697, 0.6333]], "relaxed_in": "r²SCAN+rVV10", "starting_structure": "a calculated one, made by putting other elements into a structure from the Materials Project or the Crystallography Open Database and relaxing it with the learned potential PET-OMat"}, "ground_state": {"method": "r²SCAN+rVV10", "program": "dft", "energy_above_hull_meV_per_atom": 2, "magnetic_order": "none"}, "notes_on_the_results": {"notes": ["Without the coupling, the valence edge at Γ has three levels within 101 meV. With it, the second pair of levels there lies 69 meV lower than the first, and the third 347 meV lower. That fits one threefold level which the crystal field has split, with a split-off energy of 302 meV, though the levels' orbitals weren't examined.", "Without the coupling, the conduction edge isn't a threefold level that lies clear of the other bands, so it gets no split-off energy.", "Spins at the valence edge: the band's two branches lie 2.5 meV apart. The edge lies 0.005 Å⁻¹ from Γ, where time reversal makes them meet, and under 1 meV higher than the band there. Near Γ they part by 2αk, with a linear coefficient α of 0.22 eV Å across [0 0 1] and next to nothing along it. The spins turn the opposite way to k as k goes round the point, in Dresselhaus's pattern. Their component along any one axis makes up at most 50% of their squared length, with each direction of k weighted by its splitting squared.", "Spins at the conduction edge: the band's two branches lie within 1 meV of each other. Near Γ they have no splitting that is linear in k, or one with a coefficient under 0.05 eV Å.", "The remaining notes are on the crystal's structure and ground state.", "At its size, the gap in r²SCAN+rVV10 is typically 20 to 40% too narrow, by our tests, and can be under half the real one."]}, "run_times": {"this_property": ["r²SCAN single point, 2 runs (8 atoms): 7 s (4×4×4 k-mesh) and 18 s (200 k-points) on 4 vCPUs (AMD EPYC).", "r²SCAN single point with band energies, 2 runs (8 atoms, 128 k-points): 11 s (bands at 3 k-points) and 29 s (bands at 97 k-points) on 4 vCPUs (AMD EPYC).", "r²SCAN+SOC single point with band energies (8 atoms, 75 k-points, with a search for the band edges): 1.9 min on 16 vCPUs (Intel Xeon).", "Together these used 35 vCPU-minutes."]}}